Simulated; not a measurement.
{"title": "HF breaking the Si–O back bond of (*O)₂SiF₂, on α-quartz SiO₂(10-10) with 7.6 vicinal silanols per nm² (after 1 HF)", "sort": "cleavage of a back bond", "process": "chemical etching, by neutral molecules or atoms in a vacuum, with no ions, light or solvent", "equation": "(*O)₂SiF₂ + HF(g) → (*O)SiF₃ + *OH", "notation": "A star marks an atom that is bound to the rest of the solid, a dot a dangling bond, and (g) one molecule or atom in the gas.", "surface": "α-quartz SiO₂(10-10) with 7.6 vicinal silanols per nm². On the reacting Si atom, F took the place of OH. The surface had already been through (*O)₃SiF + HF(g) → (*O)₂SiF₂ + *OH. Each earlier step gave the lowest such product that a search found, whatever its barrier.", "molecules": ["HF, hydrogen fluoride"], "series": [{"series": "A molecule breaks one of a surface atom's bonds (the proton's relay: none; the surface: α-quartz SiO₂(10-10) with 7.6 vicinal silanols per nm²; the site: 1; the bond: to *O (a back bond); the atom's end groups: F₂; the atom's bonds to the solid: 2; the earlier steps: 1 × HF)", "what_changes": "the etchant", "here": "HF"}, {"series": "A molecule breaks one of a surface atom's bonds (the etchant: HF; the surface: α-quartz SiO₂(10-10) with 7.6 vicinal silanols per nm²; the site: 1; the bond: to *O (a back bond); the atom's end groups: F₂; the atom's bonds to the solid: 2; the earlier steps: 1 × HF)", "what_changes": "the proton's relay", "here": "none"}, {"series": "A molecule breaks one of a surface atom's bonds (the etchant: HF; the proton's relay: none; the atom's end groups: F₂; the atom's bonds to the solid: 2; the earlier steps: 1 × HF; the kind of bond: one to the solid)", "what_changes": "the surface and its site, and where an atom has unlike bonds the one that breaks", "here": "α-quartz SiO₂(10-10) with 7.6 vicinal silanols per nm²; site 1; (*O)₂SiF₂; bond to *O (a back bond)"}, {"series": "A molecule breaks one of a surface atom's bonds (the etchant: HF; the proton's relay: none; the surface: α-quartz SiO₂(10-10) with 7.6 vicinal silanols per nm²; the site: 1; the atom's end groups at first: F; the kind of bond: one to the solid; the earlier steps' gas: HF)", "what_changes": "the number of earlier steps on that atom", "here": "1, (*O)₂SiF₂, bond to *O (a back bond)"}], "method": {"slab": "The slab was cut from the bulk crystal, with six planes of Si. Its lowest layers are held at the bulk's places, and their cut bonds are capped with OH. Its top was annealed with the learned potential PET-MAD-S 1.6, and r²SCAN+rVV10 then chose among several forms. For this record DFT relaxed all but the 50 held atoms of the slab's 121 (Si₃₀H₂₀O₆₉F₂), in a periodic cell of 11.12 by 11.80 Å at 85° (1.31 nm²) that is 25 Å high. The cell's sides and the held atoms' places were set beforehand, with our DFT code, another plane-wave PAW code.", "dft": "Plane-wave PAW DFT in VASP 6.6.1, with a cutoff of 500 eV, the Γ point alone, Gaussian smearing of 0.01 eV and a dipole correction. Each gas is one molecule in a box, at the same cutoff. The PAW datasets are VASP's F_GW_new, H_GW, O_GW_new and Si, whose projectors are applied in real space on slabs. Structures were converged on r²SCAN+rVV10's own forces, to 0.03 eV/Å unless a doubt says otherwise, by our optimiser, in which a learned potential only chooses the next point. Each energy is then a single point from a fresh start, with its total moment held at a whole number. Where a closed shell on a slab had orbitals that polarise easily, or a narrow gap, a start with opposed moments was tried too, and a triplet if that won, if the gap was narrow or, in r²SCAN+rVV10, if one atom had filled and empty levels close together. A molecule with a small gap was tried at other total moments. Other methods began from r²SCAN+rVV10's moments, and on a slab kept an open shell's total. The lowest state is given, and that search can miss a lower one. The values in HSE06-D3(BJ), rev-vdW-DF2 and RPBE are such single points on r²SCAN+rVV10's structures, and not those methods' own minima or saddles. RPBE has no dispersion term, so can put a state that dispersion binds, as it does a large adsorbed molecule, far too high. Short launches in RPBE start each run, seed its spins, and print the charges of r²SCAN+rVV10's orbitals, which they then hold still. Their energies and forces, of which VASP can warn, aren't used. HSE06's exact exchange is on VASP's coarser grid (PRECFOCK = Fast), which by an estimate puts about 1% of such cases off by 0.02 to 0.05 eV, or over 10% of a small value.", "search": "Paths were searched with the potential PET-MAD (PET-MAD-S 1.6, learned from r²SCAN without spin), with D3(BJ) added. From 2 choices of reacting atoms it relaxed 168 poses with the bonds half made, tried to climb from 18 of them to saddles, and drove the bonds from 16 other starts, and found 19 paths, repeats included. 4 of the lowest paths were then tried in DFT. The record gives one that runs downhill from the gas if there is one, and otherwise the lowest, preferring those without side reactions. Each saddle has a negative curvature in DFT, and was followed down on both sides. A lower path, or another reaction altogether, may exist. Any barrier between the gas and the path's start wasn't searched for in DFT. Beside those counts, a second search from 39 new starts, with another learned potential, offered DFT one further path. The path that is given came from it. The lowest product was also sought by a second search, from new starts.", "clusters": "A value “on a cluster” is the slab's in HSE06-D3(BJ), plus the named method's less HSE06-D3(BJ)'s on H5F3O2Si2, which is cut from each structure around the reacting atoms, with H on its 4 cut bonds. A gas is its own cluster. Those runs are PySCF's, all-electron and scalar-relativistic (X2C), with density fitting and no counterpoise correction. The functionals are in x2c-TZVPPall with added diffuse functions, and the VV10 and rVV10 terms are evaluated on densities that were converged without them. CCSD(T) is on restricted Hartree–Fock orbitals in x2c-TZVPPall, with a frozen core, and without the empty natural orbitals that MP2 and HSE06 hardly fill. MP2 adds those orbitals and the step to x2c-QZVPPall with diffuse functions, without extrapolating. Whatever the cluster leaves out, such as most of a molecule's binding by dispersion, stays the hybrid's. As a test of the cut, the change from r²SCAN+rVV10 to HSE06-D3(BJ) in the barrier differs by 0.02 eV between cluster and slab, or 1% of that value. In six steps of deposition, ωB97M-V's values on a cluster lay a mean 0.07 eV (6%) from its values on the whole slab in our DFT code, mostly binding more, and 0.19 eV (25%) for one adsorption.", "zero_point_terms": "They are harmonic, from the vibrations of 8 atoms at and around the reacting bonds, with all the others held. DFT's are from central differences of 0.03 Å, which soften the turning of an X–H, so that a free H₂'s or HF's reads up to about 200i cm⁻¹. "}, "known_errors": ["Where 17 saddles from the same search were set against experiments, mostly for small molecules on silicon and metals, r²SCAN+rVV10's energy from the gas was off by 0.38 eV on average (70% of their mean size), and too low in 16. Against seven measured activation energies of eliminations from silanes, halodisilanes and germanes in the gas, r²SCAN+rVV10 with zero-point terms was off by 0.18 eV on average (8%), and missed our mark on the changes between like reactions (0.28 eV off, or about 100% of their mean size). On those molecules ωB97M-V (7%) and CCSD(T) (5%) met our marks. The highest step of one atom's removal didn't predict the measured activation energies of eight whole etches of Si and SiO₂, and missed our mark. Three of those, all by halogens or their atoms, had a stage for which no path to a stable product was found, and the other five were off by 0.8 eV on average (about 80%). These checks, and any counts of repeated searches, are from calculations in our DFT code, another code. The quickest 26 of 28 steps that were searched afresh in both codes had the same sort of outcome, though in one a search found only a part of the path. Their r²SCAN+rVV10 barriers and other energies differed by a mean 0.018 eV (under 2%), and by at most 0.05 eV but for two reaction energies (0.13 and 0.28 eV), whose searches probably found different products. The other 2 weren't compared.", "In a random 44 steps with a whole barrier, a harder search from another seed moved that by a mean 0.04 eV (3%), and lowered no highest saddle by over 0.05 eV, but in two it found only a barrier 0.3 or 0.5 eV (5 or 48%) higher. Of eight with a partial or stray path, it lowered one by 1.05 eV (75% of those barriers' mean). Of 11 with no barrier, it gave a saddle in one. ", "Energies are electronic ones, extrapolated to no smearing, with no zero-point, thermal or entropy terms and no spin–orbit coupling. They hold for this slab and coverage, and the slab's size wasn't varied for this case.", "A surface that earlier steps prepared may not be in its lowest form. "], "reacting_bonds": {"mechanism_searched": "The reacting Si atom gains F, and the O atom from which it parts gains H.", "site_and_mechanism": "directly", "bonds_to_form": ["Si71–F122", "O77–H123"], "bonds_to_break": ["F122–H123", "Si71–O77"]}, "outcome": "One saddle was found on the path.", "values": [{"quantity": "barrier", "definition": "The energy of the saddle less that of the adsorbed complex. The path itself starts 0.36 eV above the latter, and no barrier between those two was calculated.", "eV": {"r²SCAN+rVV10": 1.52, "CCSD(T) on a cluster": 1.79, "HSE06-D3(BJ)": 1.65, "rev-vdW-DF2": 1.5, "RPBE": 1.71, "ωB97M-V on a cluster": 1.67}, "agreement": "The slab's 3 methods with dispersion span 0.15 eV, or 10% of r²SCAN+rVV10's value.", "zero_point_term_to_add_eV": {"r²SCAN+rVV10": -0.07}}, {"quantity": "saddle's energy from the gas", "definition": "The energy of the saddle less that of the reactants apart. It's negative where the saddle lies below the gas's level.", "eV": {"r²SCAN+rVV10": 0.76, "CCSD(T) on a cluster": 1.09, "HSE06-D3(BJ)": 0.95, "rev-vdW-DF2": 0.78, "RPBE": 1.25, "ωB97M-V on a cluster": 0.96}, "agreement": "The slab's 3 methods with dispersion agree on the sign, and span 0.19 eV, or 25% of r²SCAN+rVV10's value. RPBE, without dispersion, has the same sign as r²SCAN+rVV10.", "zero_point_term_to_add_eV": {"r²SCAN+rVV10": 0.01}}, {"quantity": "reverse barrier", "definition": "The energy of the saddle less that of the path's end.", "eV": {"r²SCAN+rVV10": 1.13, "CCSD(T) on a cluster": 1.32, "HSE06-D3(BJ)": 1.17, "rev-vdW-DF2": 1.09, "RPBE": 1.35, "ωB97M-V on a cluster": 1.23}, "agreement": "The slab's 3 methods with dispersion span 0.08 eV, or 7% of r²SCAN+rVV10's value.", "zero_point_term_to_add_eV": {"r²SCAN+rVV10": -0.09}}, {"quantity": "adsorption energy", "definition": "The energy of the adsorbed complex less that of the reactants apart. It's negative where the gas binds, before it reacts. Only places near the reacting sites were searched.", "eV": {"r²SCAN+rVV10": -0.75, "CCSD(T) on a cluster": -0.7, "HSE06-D3(BJ)": -0.7, "rev-vdW-DF2": -0.72, "RPBE": -0.46, "ωB97M-V on a cluster": -0.71}, "agreement": "The slab's 3 methods with dispersion agree on the sign, and span 0.05 eV, or 7% of r²SCAN+rVV10's value. RPBE, without dispersion, has the same sign as r²SCAN+rVV10.", "zero_point_term_to_add_eV": {"r²SCAN+rVV10": 0.08}}, {"quantity": "reaction energy", "definition": "The energy of the path's end less that of the reactants apart. It's negative where the step releases energy. The product is the minimum in which this path ends, and may not be the lowest.", "eV": {"r²SCAN+rVV10": -0.37, "CCSD(T) on a cluster": -0.23, "HSE06-D3(BJ)": -0.22, "rev-vdW-DF2": -0.31, "RPBE": -0.1, "ωB97M-V on a cluster": -0.27}, "agreement": "The slab's 3 methods with dispersion agree on the sign, and span 0.15 eV, or 41% of r²SCAN+rVV10's value. RPBE, without dispersion, has the same sign as r²SCAN+rVV10.", "zero_point_term_to_add_eV": {"r²SCAN+rVV10": 0.1}}, {"quantity": "reaction energy to the lowest product found", "definition": "The same equation's energy, to the lowest product of a separate search over sites and conformers, which a learned potential proposed and DFT relaxed. No path to that product was calculated. This case's series take this value. Its route or site: directly. In it O65 is bonded to H123 and Si70; Si71 is bonded to F119, F120, F122 and O77; F122 is bonded to Si71; H123 is bonded to O65.", "eV": {"r²SCAN+rVV10": -0.63, "HSE06-D3(BJ)": -0.48, "rev-vdW-DF2": -0.56, "RPBE": -0.35}, "agreement": "The slab's 3 methods with dispersion agree on the sign, and span 0.15 eV, or 24% of r²SCAN+rVV10's value. RPBE, without dispersion, has the same sign as r²SCAN+rVV10."}], "rate_constants": {"about": "log₁₀ of rates in s⁻¹ over one saddle at one site, by harmonic transition-state theory. Each takes its method's energies, and r²SCAN+rVV10's quantum vibrations of the atoms that the zero-point terms cover, with those under 50 cm⁻¹ raised to that. The spread is that of the methods with dispersion. It isn't the whole error, since tunnelling, other paths, anharmonic motion and the other atoms' entropy are left out. None is given where a barrier is too low for the theory, or from a molecule that the method binds by under 3kT. They haven't been checked against measurements, and aren't rates of growth or etching.", "tables": [{"of": "From the gas over the saddle. It's for a free site and an ideal gas at 1 Torr, and holds while adsorbed molecules mostly desorb again. None is given where they would mostly fill the site.", "rates": [{"celsius": 250, "log10_per_second": {"r²SCAN+rVV10": -4.9, "CCSD(T) on a cluster": -8.0, "HSE06-D3(BJ)": -6.7, "rev-vdW-DF2": -5.0, "RPBE": -9.6, "ωB97M-V on a cluster": -6.8}, "spread_in_decades": 3.1}, {"celsius": 600, "log10_per_second": {"r²SCAN+rVV10": -1.9, "CCSD(T) on a cluster": -3.8, "HSE06-D3(BJ)": -3.0, "rev-vdW-DF2": -2.0, "RPBE": -4.8, "ωB97M-V on a cluster": -3.1}, "spread_in_decades": 1.9}]}, {"of": "From the adsorbed complex over the saddle. The molecule can desorb instead, so this doesn't rank gases by how readily they react.", "rates": [{"celsius": 25, "log10_per_second": {"r²SCAN+rVV10": -12.1, "CCSD(T) on a cluster": -16.8, "HSE06-D3(BJ)": -14.5, "rev-vdW-DF2": -11.9, "RPBE": -15.4, "ωB97M-V on a cluster": -14.7}, "spread_in_decades": 4.9}, {"celsius": 250, "log10_per_second": {"r²SCAN+rVV10": -1.6, "CCSD(T) on a cluster": -4.3, "HSE06-D3(BJ)": -3.0, "rev-vdW-DF2": -1.5, "RPBE": -3.5, "ωB97M-V on a cluster": -3.1}, "spread_in_decades": 2.8}, {"celsius": 600, "log10_per_second": {"r²SCAN+rVV10": 4.0, "CCSD(T) on a cluster": 2.4, "HSE06-D3(BJ)": 3.2, "rev-vdW-DF2": 4.1, "RPBE": 2.9, "ωB97M-V on a cluster": 3.1}, "spread_in_decades": 1.7}]}, {"of": "Backwards from the path's end over the saddle.", "rates": [{"celsius": 25, "log10_per_second": {"r²SCAN+rVV10": -5.4, "CCSD(T) on a cluster": -8.6, "HSE06-D3(BJ)": -6.1, "rev-vdW-DF2": -4.7, "RPBE": -9.1, "ωB97M-V on a cluster": -7.1}, "spread_in_decades": 3.9}, {"celsius": 250, "log10_per_second": {"r²SCAN+rVV10": 2.2, "CCSD(T) on a cluster": 0.4, "HSE06-D3(BJ)": 1.8, "rev-vdW-DF2": 2.6, "RPBE": 0.1, "ωB97M-V on a cluster": 1.3}, "spread_in_decades": 2.2}, {"celsius": 600, "log10_per_second": {"r²SCAN+rVV10": 6.3, "CCSD(T) on a cluster": 5.2, "HSE06-D3(BJ)": 6.0, "rev-vdW-DF2": 6.5, "RPBE": 5.0, "ωB97M-V on a cluster": 5.7}, "spread_in_decades": 1.3}]}]}, "states": {"about": "All of these are r²SCAN+rVV10's, unless a key names another method. An atom's number is its place in the cell, and a bonded neighbour is any atom within about 1.3 times the sum of the covalent radii, which at a saddle can be a mere contact. Energies count from the surface before the step, with any arriving gas far away. An imaginary wavenumber is from DFT's curvature along a direction that the optimiser's model gave, so its size is roughly a lower limit. Stiff vibrations are the harmonic ones above 1300 cm⁻¹, of the atoms around the reacting bonds alone. A slab's gap and edges are those of the whole thin slab at its k-points, surface states and underside included, so they aren't the material's own. Where a molecule has no bound empty level, its LUMO is a state of its box. The dipole is the whole cell's, and is positive where its positive end is on top. Bader's charges are from VASP's smooth valence density, in basins that critic2 found, and in tests lay up to 0.23 e from those of our DFT code (about 6% of Si's, and 10% of H's). ", "in_order": [{"state": "the surface before the step", "is": "a minimum", "lengths_Å": {"Si71–O77": 1.6}, "bonded_neighbours_Å": {"Si71": "F120 1.58, F119 1.58, O77 1.60, O65 1.60", "O77": "Si71 1.60, Si67 1.63"}, "bader_charges_e": {"Si71": 3.27, "O77": -1.62}, "gap_eV": {"r²SCAN+rVV10": 6.2, "HSE06-D3(BJ)": 7.31}, "band_edges_from_the_vacuum_eV": {"r²SCAN+rVV10": {"highest_filled": -8.29, "lowest_empty": -2.08}, "HSE06-D3(BJ)": {"highest_filled": -9.23, "lowest_empty": -1.92}}, "dipole_e_Å": -0.28, "angles_deg": {"Si71–O77–Si67": 130}}, {"state": "the arriving gas", "is": "a molecule of HF", "lengths_Å": {"F122–H123": 0.92}, "stiff_vibrations_per_cm": [4055], "bonded_neighbours_Å": {"F122": "H123 0.92", "H123": "F122 0.92"}, "bader_charges_e": {"F122": -0.77, "H123": 0.77}, "homo_lumo_gap_eV": {"r²SCAN+rVV10": 9.72, "HSE06-D3(BJ)": 10.73}}, {"state": "the adsorbed complex", "is": "a minimum off the path, the lowest that was found with the gas whole, which may lie at another site", "energy_eV": -0.75, "lengths_Å": {"F122–H123": 0.97, "H123–O113": 1.53, "F122–H108": 1.68}, "stiff_vibrations_per_cm": [3005], "bonded_neighbours_Å": {"H108": "O103 0.99", "O113": "H117 0.99, Si74 1.63", "F122": "H123 0.97", "H123": "F122 0.97"}, "bader_charges_e": {"H108": 0.69, "O113": -1.5, "F122": -0.8, "H123": 0.76, "sum over the atoms from the gas": -0.04}, "gap_eV": {"r²SCAN+rVV10": 6.27, "HSE06-D3(BJ)": 7.38}, "dipole_e_Å": -0.53}, {"state": "the path's start", "is": "a minimum", "energy_eV": -0.39, "lengths_Å": {"Si71–F122": 3.25, "O77–H123": 2.94, "F122–H123": 0.94, "Si71–O77": 1.6}}, {"state": "the saddle", "is": "a saddle", "energy_eV": 0.76, "lengths_Å": {"Si71–F122": 1.97, "O77–H123": 1.13, "F122–H123": 1.23, "Si71–O77": 1.73}, "angles_deg": {"H123–F122–Si71": 72, "O77–Si71–F122": 71, "F122–H123–O77": 131, "Si71–O77–H123": 85}, "imaginary_wavenumber_per_cm": 561, "stiff_vibrations_per_cm": [2013], "bonded_neighbours_Å": {"Si71": "F119 1.58, F120 1.59, F122 1.97, O65 1.65, O77 1.73", "O77": "H123 1.13, Si67 1.68, Si71 1.73", "F122": "H123 1.23, Si71 1.97", "H123": "O77 1.13, F122 1.23"}, "bader_charges_e": {"Si71": 3.28, "O77": -1.56, "F122": -0.79, "H123": 0.69, "sum over the atoms from the gas": -0.1}, "gap_eV": {"r²SCAN+rVV10": 6.02, "HSE06-D3(BJ)": 7.14}, "dipole_e_Å": -0.52}, {"state": "the path's end", "is": "a minimum", "energy_eV": -0.37, "lengths_Å": {"Si71–F122": 1.59, "O77–H123": 0.98, "F122–H123": 2.57, "Si71–O77": 2.72}, "stiff_vibrations_per_cm": [3391], "bonded_neighbours_Å": {"Si71": "F120 1.57, F119 1.57, F122 1.59, O65 1.61", "O77": "H123 0.98, Si67 1.62", "F122": "Si71 1.59", "H123": "O77 0.98"}, "bader_charges_e": {"Si71": 3.28, "O77": -1.51, "F122": -0.84, "H123": 0.69, "sum over the atoms from the gas": -0.15}, "gap_eV": {"r²SCAN+rVV10": 6.03, "HSE06-D3(BJ)": 7.15}, "dipole_e_Å": -0.49}]}, "structures": {"about": "Positions in Å of the reacting groups and the atoms that hold them, with the vacuum along +z. The minima and saddles are r²SCAN+rVV10's. The slab is periodic in its plane, so two bonded atoms may be printed a cell apart.", "the path's start": "O65 2.48 9.22 13.65; Si67 5.26 7.17 13.52; Si71 3.70 9.34 14.68; O77 5.01 8.69 14.04; F119 3.31 8.57 16.00; F120 4.01 10.82 15.14; F122 6.33 9.26 16.60; H123 7.01 8.77 16.19", "the saddle": "O65 2.51 9.13 13.71; Si67 5.23 7.14 13.52; Si71 3.64 9.49 14.85; O77 4.97 8.71 14.04; F119 3.26 8.59 16.09; F120 3.29 11.01 15.13; F122 5.32 10.00 15.74; H123 5.60 9.20 14.84", "the path's end": "O65 2.30 9.13 14.14; Si67 5.29 7.28 13.45; Si71 3.00 9.52 15.54; O77 5.07 8.81 13.92; F119 3.70 8.30 16.24; F120 1.94 10.03 16.57; F122 4.02 10.73 15.41; H123 4.74 9.48 13.28"}, "run_times": ["search for the lowest product with the learned potential PET-MAD and D3(BJ), 2 runs (121 to 123 atoms): 816 to 834 s each on 16 vCPUs (AMD EPYC).", "relaxations with the learned potential PET-MAD and D3(BJ) (121 atoms): 605 s on 8 vCPUs (AMD EPYC).", "search for the step's paths with the learned potential PET-MAD and D3(BJ) (123 atoms): 2,759 s on 16 vCPUs (AMD EPYC).", "starts for a second search with the learned potential PET-MAD and D3(BJ) (123 atoms): 324 s on 8 vCPUs (Intel Xeon).", "searches for saddles and their ends with a learned potential, and not DFT (123 atoms): 77 s on one shared H100.", "single points on a second search's paths with the learned potential PET-MAD and D3(BJ) (123 atoms): 46 s on 4 vCPUs (Intel Xeon).", "first guesses at the step's saddles with the learned potential PET-MAD and D3(BJ) (123 atoms): 700 s on 16 vCPUs (AMD EPYC).", "relaxations with a learned potential, and not DFT (123 atoms): 66 s on one shared H100.", "checks of the proposed structures with the learned potential PET-MAD and D3(BJ) (123 atoms): 23 s on 8 vCPUs (Intel Xeon).", "single points of a molecule or a capped cluster in HSE06-D3(BJ), ωB97M-V, r²SCAN+rVV10, in a triple-zeta basis, in PySCF, 5 runs (2 to 12 atoms): 10 to 72 s each on 8 vCPUs (AMD EPYC).", "CCSD(T) of a molecule or a capped cluster in a triple-zeta basis, with MP2 in a quadruple-zeta one, in PySCF, 2 runs (2 to 10 atoms): 10 to 121 s each on 8 vCPUs (AMD EPYC).", "CCSD(T) of a molecule or a capped cluster in a triple-zeta basis, with MP2 in a quadruple-zeta one, in PySCF, 3 runs (12 atoms): 152 to 199 s each on 16 vCPUs (AMD EPYC)."]}